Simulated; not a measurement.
{"material": "amorphous SiO₂/largely crystalline HfO₂ with an oxide layer of 75% Ra and 25% Ta", "family": "dipole layers between amorphous silica and largely crystalline hafnia", "design": {"dopant": "Ra", "codopant": "Ta", "share": 25}, "added_cations_1e14_per_cm2": {"Ra": 5.44, "Ta": 1.81}, "method": "Learned potentials made this structure. NEP89 quenched the two films, and PET-MAD relaxed them, and then, with every mass set to 25 u, melted the middle of the stack at 5000 K, held it at 3200 K for 4.5 ps, cooled it to 1400 K in 9 ps and then to 100 K, and relaxed it. r²SCAN at 500 eV (PAW, Γ point, dipole correction) then relaxed it for up to 12 steps, towards 0.12 eV/Å. Atoms tagged 0 stayed where the potentials put them, and those tagged 2 moved as one body. The undoped stacks' and crystalline oxides' values were calculated beforehand in the DFT code, with the same PAW files. A threshold shift is the vacuum step of a blank, which is the same stack with a layer of HfO₂, less this stack's.", "check_against_measurements": "This method missed its check: for six elements, differences between mean shifts were 0.32 V off, where 0.25 was allowed and predicting no change gives 0.44. That supports a large change's direction, and not its size. The other quantities are unchecked. No measured shift was compared for Ra.", "limits": "There is no silicon channel, gate metal or fixed charge, and the layer was put at the interface by hand. The potentials have no explicit long-range electrostatics. PET-MAD's energies favour large dipoles more than r²SCAN's do, so it probably exaggerates differences between layers. The slab's free faces can set its gap. The melt's height is fixed by an assumed volume for each oxide, which the added thickness mostly repeats.", "note": "This is one small glass. Its step scatters from glass to glass by 0.6 to 1.2 V, depending on the layer, so only the mean of many is a prediction. A state's shares are as the DFT code divides it among the atoms, and another division would give other shares.", "zero_of_the_shifts": "The blank only adds HfO₂ to HfO₂, which should shift nothing, yet its vacuum step lies 0.26 ± 0.05 V from that of the stack with no layer, for an unknown cause. So the zero of these shifts is unsure by about that much, and those from the blank were mostly more negative than the measured ones.", "threshold_shift_of_all_cells_V": {"mean": -0.951, "standard_error": 0.089, "cells": 128, "mean_from_the_stack_with_no_layer": -0.686}, "r2SCAN": {"vacuum_step_hafnia_less_silica_eV": 0.365, "slab_gap_eV": 3.49, "highest_filled_state_shares": {"O": 0.94, "Si": 0.0, "Hf": 0.04, "Ta": 0.0, "Ra": 0.02}, "lowest_empty_state_shares": {"O": 0.68, "Si": 0.13, "Hf": 0.03, "Ta": 0.02, "Ra": 0.14}, "threshold_shift_V": -2.292, "largest_force_left_eV_per_angstrom": 0.214, "dopants": {"Ra": {"effective_coordination_number": 5.49, "oxygen_bond_angstrom": 2.795, "share_of_its_oxygens_on_Si": 0.28, "share_of_its_oxygens_on_Hf": 0.56}, "Ta": {"effective_coordination_number": 4.03, "oxygen_bond_angstrom": 1.869, "share_of_its_oxygens_on_Si": 0.22, "share_of_its_oxygens_on_Hf": 0.33}}, "Si_O_Si_bridges": 45, "oxygens_on_one_Si": 6, "O_O_bonds": 0}, "structure_from_the_learned_potentials": {"cell_angstrom": [10.5, 10.5, 30.0], "elements": "O O O O Si O O Si Si Si O O Si O O O O Si Si O O O O O Si Si O Si O O O O O Si Si Si O Si Si Si Si O O O O O O Si O O O O O O O O O O Si Si Si O O Si O O Si O O O Si O O O O O Hf O O Hf O O O O Hf O O O O O O O Hf O Hf O Hf O O Hf O O Hf Hf Hf Hf O Hf Hf O O Hf O O Hf O O O O O O Hf Hf O Hf O O O O O Hf Hf Hf O O Hf O Hf O O Hf O O O Ta Ra O O O Ra O O Ra Ta Ra O O O O Ra O Ra O", "tags": "1011010000011000100100010110010101111111100011011001010111101110100100012111122221221221111122111222111211122112121221212111211212122222122112221111111111111111111", "positions_angstrom": [[2.41, 6.554, 10.408], [8.428, 9.501, 7.381], [1.314, 2.636, 9.483], [7.598, 6.762, 11.419], [6.46, 1.243, 5.905], [8.798, 4.904, 12.651], [7.334, 5.438, 5.622], [0.918, 10.482, 6.419], [5.293, 10.36, 8.149], [8.407, 6.592, 6.08], [3.147, 2.494, 5.988], [6.314, 5.171, 13.685], [6.62, 7.903, 10.87], [2.041, 4.934, 5.958], [6.105, 4.55, 7.871], [6.341, 0.931, 7.497], [5.102, 7.446, 10.459], [0.314, 2.493, 8.232], [7.405, 8.448, 8.077], [1.908, 10.215, 9.961], [0.814, 1.424, 7.141], [8.409, 8.034, 5.25], [5.873, 8.886, 7.688], [4.556, 5.014, 10.188], [0.693, 5.272, 6.826], [5.133, 10.266, 11.359], [5.515, 1.254, 11.876], [3.574, 0.929, 6.033], [9.287, 2.164, 8.625], [5.398, 2.721, 9.606], [3.861, 0.274, 7.509], [3.664, 9.87, 11.925], [2.281, 0.068, 5.521], [0.637, 9.543, 9.208], [7.45, 4.065, 13.079], [9.158, 6.269, 11.821], [1.305, 5.132, 14.421], [0.909, 6.563, 9.656], [9.116, 1.297, 9.966], [4.714, 5.484, 13.825], [2.173, 10.467, 11.551], [7.872, 6.982, 7.572], [10.147, 10.115, 5.47], [5.003, 0.852, 5.235], [6.276, 9.186, 11.879], [0.398, 8.078, 9.767], [0.218, 3.897, 7.49], [6.31, 2.278, 10.869], [2.212, 1.602, 11.728], [9.927, 5.966, 6.055], [1.153, 6.205, 8.053], [4.387, 6.444, 15.054], [7.592, 0.254, 5.244], [1.049, 9.864, 12.475], [3.555, 4.084, 7.998], [5.139, 10.338, 9.75], [1.548, 2.292, 14.594], [7.593, 1.313, 10.451], [1.045, 2.521, 11.058], [6.264, 4.364, 6.24], [3.972, 6.334, 10.85], [9.788, 10.355, 9.679], [10.212, 5.84, 10.547], [4.898, 4.13, 8.912], [10.026, 1.913, 11.212], [6.743, 2.852, 5.79], [3.355, 4.049, 6.373], [1.258, 3.884, 11.876], [0.94, 9.397, 7.623], [4.732, 4.597, 5.684], [8.635, 9.6, 5.772], [7.469, 8.566, 9.673], [4.582, 9.512, 22.95], [7.932, 9.423, 15.639], [9.485, 7.644, 17.277], [5.71, 2.477, 19.067], [9.729, 4.239, 19.562], [7.351, 0.766, 24.71], [2.053, 9.51, 22.744], [0.811, 2.512, 24.332], [7.351, 7.768, 24.721], [8.449, 5.916, 19.14], [7.351, 4.261, 24.716], [4.908, 4.266, 24.758], [4.521, 0.68, 19.26], [4.908, 7.76, 24.761], [4.587, 2.514, 22.945], [8.479, 7.764, 21.012], [8.468, 0.743, 21.023], [8.462, 4.262, 21.141], [3.214, 6.126, 19.154], [3.182, 9.436, 19.13], [6.056, 2.513, 24.338], [9.83, 9.512, 22.953], [4.522, 4.188, 19.277], [5.718, 6.23, 19.006], [7.05, 2.486, 20.641], [4.909, 0.765, 24.761], [7.302, 6.021, 22.76], [6.055, 9.512, 24.342], [3.167, 2.49, 19.077], [3.166, 7.768, 21.156], [9.694, 0.834, 19.339], [0.806, 6.013, 24.334], [1.86, 2.505, 20.615], [1.784, 9.538, 20.587], [0.678, 0.772, 20.751], [3.468, 7.763, 23.229], [6.051, 6.014, 24.342], [0.48, 5.864, 18.993], [0.451, 2.608, 18.986], [8.715, 7.764, 23.243], [3.203, 4.269, 21.015], [7.301, 9.514, 22.757], [7.068, 6.025, 20.646], [4.585, 6.015, 22.942], [10.163, 4.266, 24.763], [0.672, 4.246, 20.962], [2.104, 7.766, 24.708], [8.418, 2.595, 19.128], [9.831, 6.016, 22.949], [1.822, 5.977, 20.656], [7.108, 9.487, 20.585], [3.195, 0.751, 21.03], [3.471, 4.264, 23.226], [8.436, 9.481, 18.979], [5.974, 0.693, 20.766], [2.058, 2.515, 22.744], [5.939, 7.769, 21.04], [2.104, 4.26, 24.701], [4.486, 7.791, 19.65], [3.473, 0.763, 23.227], [8.719, 4.265, 23.241], [10.164, 0.764, 24.761], [9.834, 2.516, 22.949], [0.81, 9.51, 24.334], [0.71, 7.746, 20.744], [8.721, 0.764, 23.238], [2.104, 0.761, 24.698], [5.981, 4.294, 20.751], [9.734, 7.678, 19.34], [2.055, 6.019, 22.748], [10.162, 7.761, 24.765], [7.306, 2.519, 22.755], [9.437, 9.463, 16.704], [6.598, 7.146, 16.626], [0.411, 9.532, 18.862], [9.585, 0.78, 17.263], [3.923, 4.018, 13.904], [8.964, 10.185, 13.202], [9.787, 7.444, 12.698], [4.522, 0.734, 17.268], [2.009, 0.853, 16.777], [2.046, 3.707, 13.621], [1.616, 7.727, 13.702], [4.518, 4.25, 17.292], [4.009, 6.184, 12.473], [0.303, 9.472, 15.446], [7.666, 2.867, 14.076], [6.326, 2.361, 16.441], [6.798, 3.582, 11.642], [2.298, 5.364, 16.872], [5.712, 9.323, 19.018]]}, "structure_after_r2SCAN": {"cell_angstrom": [10.5, 10.5, 30.0], "elements": "O O O O Si O O Si Si Si O O Si O O O O Si Si O O O O O Si Si O Si O O O O O Si Si Si O Si Si Si Si O O O O O O Si O O O O O O O O O O Si Si Si O O Si O O Si O O O Si O O O O O Hf O O Hf O O O O Hf O O O O O O O Hf O Hf O Hf O O Hf O O Hf Hf Hf Hf O Hf Hf O O Hf O O Hf O O O O O O Hf Hf O Hf O O O O O Hf Hf Hf O O Hf O Hf O O Hf O O O Ta Ra O O O Ra O O Ra Ta Ra O O O O Ra O Ra O", "tags": "1011010000011000100100010110010101111111100011011001010111101110100100012111122221221221111122111222111211122112121221212111211212122222122112221111111111111111111", "positions_angstrom": [[2.464, 6.644, 10.329], [8.428, 9.501, 7.381], [1.287, 2.588, 9.509], [7.772, 6.841, 11.408], [6.46, 1.243, 5.905], [8.838, 4.848, 12.58], [7.334, 5.438, 5.622], [0.918, 10.482, 6.419], [5.293, 10.36, 8.149], [8.407, 6.592, 6.08], [3.147, 2.494, 5.988], [6.353, 5.41, 13.461], [6.7, 7.892, 10.866], [2.041, 4.934, 5.958], [6.105, 4.55, 7.871], [6.341, 0.931, 7.497], [5.207, 7.417, 10.396], [0.314, 2.493, 8.232], [7.405, 8.448, 8.077], [1.91, 10.131, 9.972], [0.814, 1.424, 7.141], [8.409, 8.034, 5.25], [5.873, 8.886, 7.688], [4.538, 5.027, 10.173], [0.693, 5.272, 6.826], [5.17, 10.225, 11.352], [5.502, 1.217, 11.871], [3.574, 0.929, 6.033], [9.287, 2.164, 8.625], [5.423, 2.754, 9.644], [3.861, 0.274, 7.509], [3.719, 9.788, 11.897], [2.281, 0.068, 5.521], [0.624, 9.515, 9.213], [7.449, 4.189, 13.142], [9.287, 6.202, 11.812], [1.607, 4.922, 14.484], [0.942, 6.568, 9.652], [9.1, 1.271, 9.961], [4.743, 5.488, 13.703], [2.201, 10.331, 11.574], [7.872, 6.982, 7.572], [10.147, 10.115, 5.47], [5.003, 0.852, 5.235], [6.328, 9.164, 11.864], [0.324, 8.044, 9.719], [0.218, 3.897, 7.49], [6.322, 2.252, 10.909], [2.163, 1.475, 11.757], [9.927, 5.966, 6.055], [1.153, 6.205, 8.053], [4.335, 6.192, 15.054], [7.592, 0.254, 5.244], [1.168, 9.635, 12.511], [3.555, 4.084, 7.998], [5.153, 10.33, 9.74], [2.08, 2.217, 14.821], [7.565, 1.29, 10.397], [1.013, 2.433, 11.096], [6.264, 4.364, 6.24], [4.003, 6.388, 10.817], [9.782, 10.34, 9.644], [10.288, 5.773, 10.512], [4.898, 4.13, 8.912], [9.994, 1.831, 11.229], [6.743, 2.852, 5.79], [3.355, 4.049, 6.373], [1.211, 3.755, 11.96], [0.94, 9.397, 7.623], [4.732, 4.597, 5.684], [8.635, 9.6, 5.772], [7.505, 8.589, 9.654], [5.128, 9.122, 22.916], [8.07, 9.301, 15.684], [9.787, 7.306, 17.231], [6.18, 2.032, 19.093], [10.242, 3.842, 19.549], [7.896, 0.375, 24.676], [2.599, 9.12, 22.71], [1.356, 2.122, 24.298], [7.896, 7.378, 24.688], [8.94, 5.468, 19.067], [7.896, 3.871, 24.682], [5.453, 3.876, 24.725], [5.021, 0.251, 19.233], [5.453, 7.37, 24.727], [5.132, 2.124, 22.911], [9.014, 7.364, 20.937], [8.997, 0.345, 21.021], [9.004, 3.894, 21.125], [3.732, 5.699, 19.068], [3.637, 9.019, 19.088], [6.601, 2.122, 24.305], [10.375, 9.121, 22.919], [5.114, 3.828, 19.23], [6.256, 5.842, 19.027], [7.542, 2.081, 20.632], [5.454, 0.374, 24.727], [7.848, 5.631, 22.727], [6.6, 9.122, 24.308], [3.601, 2.33, 18.946], [3.71, 7.352, 21.108], [10.194, 0.456, 19.354], [1.351, 5.622, 24.301], [2.408, 2.155, 20.556], [2.273, 9.132, 20.552], [1.224, 0.406, 20.724], [4.013, 7.372, 23.196], [6.596, 5.623, 24.308], [0.977, 5.473, 18.939], [0.935, 2.204, 18.952], [9.26, 7.374, 23.209], [3.76, 3.898, 21.019], [7.846, 9.124, 22.723], [7.601, 5.643, 20.611], [5.13, 5.624, 22.908], [10.709, 3.876, 24.729], [1.212, 3.865, 20.918], [2.65, 7.375, 24.674], [8.898, 2.216, 19.133], [10.376, 5.626, 22.915], [2.375, 5.588, 20.597], [7.603, 9.105, 20.57], [3.728, 0.418, 20.947], [4.016, 3.873, 23.193], [8.886, 9.152, 18.923], [6.496, 0.292, 20.802], [2.603, 2.125, 22.71], [6.456, 7.391, 21.01], [2.65, 3.869, 24.667], [5.008, 7.392, 19.59], [4.018, 0.372, 23.193], [9.264, 3.874, 23.208], [10.71, 0.374, 24.728], [10.379, 2.126, 22.915], [1.355, 9.12, 24.3], [1.236, 7.333, 20.686], [9.267, 0.374, 23.205], [2.65, 0.37, 24.664], [6.522, 3.902, 20.729], [10.249, 7.26, 19.258], [2.6, 5.629, 22.714], [10.707, 7.37, 24.732], [7.852, 2.128, 22.721], [9.546, 9.15, 16.754], [7.14, 5.827, 16.517], [0.876, 9.142, 18.905], [9.924, 0.454, 17.297], [4.113, 3.966, 13.524], [9.155, 9.722, 13.233], [10.001, 7.254, 12.753], [4.872, 0.382, 17.284], [2.317, 0.412, 16.835], [2.262, 3.519, 13.596], [1.851, 7.558, 14.027], [5.416, 3.962, 17.262], [4.011, 6.315, 12.433], [0.384, 9.205, 15.443], [7.638, 3.336, 14.456], [6.979, 1.677, 16.541], [6.849, 3.457, 11.789], [2.793, 4.528, 16.899], [6.182, 8.99, 19.041]]}, "run_times": ["melt and quench of 2 cells with the learned potential PET-MAD, 64 runs (163 atoms): 2,093 to 5,482 s each on 4 vCPUs (AMD EPYC, Intel Xeon).", "r²SCAN relaxation, 128 runs (163 atoms): 359 to 2,235 s each on 16 vCPUs (AMD EPYC, Intel Xeon).", "HSE06 single point, 4 runs (163 atoms): 521 to 1,198 s each on 16 vCPUs (AMD EPYC, Intel Xeon)."]}